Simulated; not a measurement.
{"step": "Ni(EtCp)2* → Ni(EtCp)* + (EtCp)*", "covered_by": "CH3CH(CH2)CH3*, 3 in the cell, or 1.8 a nm²", "abbreviations": {"CH3CH(CH2)CH3": "isobutyl, C4H9", "EtCp": "ethylcyclopentadienyl, C7H9"}, "face": "NiAl(110)", "about": "Part of a network of reactions for the thermal atomic layer deposition of NiAl on itself. The slab was cut from the crystal at rev-vdW-DF2's lattice (a = 2.881 Å), and is 6.2 Å thick, with its lowest 50% of atoms held and Al and Ni outermost. In rev-vdW-DF2 it had the lowest surface energy of 8 endings of 5 low-index faces that aren't polar, each in its smallest cell, at chemical potentials midway between those of the film's equilibria with its two neighbouring solids. In rev-vdW-DF2's tests of this slab with Cl, CO and an adatom, a finer k-mesh than the energies' moved an energy of adsorption by up to 0.02 eV (1.2%), a wider cell (where the site was the same) by 0.01 eV (1.1%), and more held layers by 0.04 eV (2.9%), where the percentages are of those energies' mean size.", "method": "Plane-wave PAW DFT in our DFT code. rev-vdW-DF2 made the structures and vibrations, from starts that learned potentials proposed, and r²SCAN+rVV10, optB88-vdW and RPBE are single points on those structures. optB88-vdW is close kin to rev-vdW-DF2, so their agreement shows little. RPBE has no dispersion, so it binds large fragments too weakly, to the slab and to each other. A star marks what is adsorbed. Energies are electronic, with no zero-point energy unless they say so. PET-MAD ran with D3 dispersion. The slab is Al56Ni56, with its lowest 56 atoms held, in a cell of 1.64 nm² by 27.5 Å, with a dipole correction. Its k-mesh is 2×2 shifted for structures and 3×3 for energies, which are extrapolated from a Gaussian smearing of 0.2 eV. Each energy had a search for lower electronic states. rev-vdW-DF2's also tested for a magnet, and the other methods have spin only where it found one. In a bond or a structure the slab's atoms are marked (s) and the layer's (l), and z is from the slab's highest atom under the layer alone. Atoms count as bonded within 1.22 times the sum of their covalent radii plus 0.1 Å, and hollows of different stacking aren't told apart. Wavenumbers are with the slab held still, so by the reduced mass the stretch of a bond to one of its atoms is too low, by up to about half where that atom is much the lighter. The layer is held still too, so the stretch of a heavy atom's bond to one of its light atoms can be several times too low. The layer's copies are spectators, and whatever the equation names is added to them. Every structure has that same count, which stay whole on the slab but are arranged anew, and its energy is taken against the layer alone, as its own search arranged it, which needn't be the lowest way. What is added can squeeze the spectators into the rest of a small cell, which can cost more than on a wide face at this coverage. Only a metal atom that is added, bare or in a complex, may bond to spectators, and not if one of its ligands is their like. Any other bond to one counts as another species, and so as another step. Whether such a layer would form, or last at a process's temperature, isn't tested here. Each reactant and product is at its lowest found, in a cell of its own with the whole layer. But Ni(EtCp)2* was sought by landing the free molecule, so a lower form may lie behind a barrier. A path may pass through such a form, and the values still count from the given one.", "the_layer_alone_in_rev-vdW-DF2": {"copies_by_their_bonds": {"C to 1 Al": 2, "C to 1 Al and 1 Ni": 1}}, "search": "The learned potential PET-MAD began 32 scans, tried tops in 96 further arrangements of the spectators, and refined the lowest. DFT tried 1 of its lowest paths, and a lower one may exist. Moves between sites, of the spectators too, are taken to be faster than the step.", "known_errors": ["Against 15 barriers of small molecules on Ru, Rh, Ir and NiAl, derived from measurements (three are those of functionals that match molecular beams, one of them RPBE), the mean absolute error was 0.41 eV (46% of the mean size) in rev-vdW-DF2, 0.50 (55%) in r²SCAN+rVV10, 0.35 (39%) in optB88-vdW and 0.16 (18%) in RPBE. On average rev-vdW-DF2 put the 7 from the gas 0.56 eV (77%) too low, the 5 splittings on the surface 0.29 eV (31%) too low and the 3 recombinations 0.28 eV (22%) too high. In rev-vdW-DF2, 29 differences between them of over 0.2 eV (0.87 on average) were 58% off, and 86% had the right sign. So rev-vdW-DF2 missed our pass mark (0.2 eV and 25%, with differences under 50% off and 85% right in sign). RPBE met it. Trends between faces are barely tested. No measured case had a halogen, a precursor or a large ligand, or was on Mo or a silicide.", "In all 26 whole reactions that were checked against tabulated enthalpies (of metal halides, carbonyls and RuO₄), all four methods put the way from the gaseous precursor to the film too far uphill, by a mean 1.6 to 1.9 eV a molecule (47% to 57% of the mean size). Their spread doesn't show this error, and how it's shared among the steps is unknown.", "That check is of clean faces. Among spectators only two values were checked, water's binding among O on Ru and CO's barrier to burning among O on Rh (with 0.44 of a layer, against the measured 0.5), and the mean absolute error was 0.18 eV (20% of the mean size) in rev-vdW-DF2, 0.33 (37%) in r²SCAN+rVV10, 0.18 (21%) in optB88-vdW and 0.27 (30%) in RPBE. These are too few for a pass.", "A lower arrangement may exist. A fragment that is no step's reactant has seldom had such a start.", "Of 161 random states and tops on covered faces, a search twice as long from another seed found one lower by over 0.1 eV for 29 (18%), by 1.12 eV at most, and only a higher one for 25. It found one for 1 of the 2 that had none.", "In 14 random cases with no spin in the narrower cells, VASP's r²SCAN+rVV10 gave the saddles' heights over their two ends within 0.008 eV of this program's on average (1.0% of their mean size), and 0.04 eV at worst."], "outcome": "The top is a saddle that was converged on DFT's forces, with a negative curvature along its mode. DFT relaxations from its two sides gave the structures before and after it. Those could stop at 0.05 eV/Å, so either may be a shelf and no true minimum. It's the highest point of a path of several stages, not all of which DFT followed. The reactants are still whole on both sides of this saddle, so it only changes how they're bound. ", "top_above_the_reactants_eV": {"covered": {"rev-vdW-DF2": 0.99, "r²SCAN+rVV10": 0.78, "optB88-vdW": 0.85, "RPBE": 1.36, "range": "0.58 eV, 58% of their mean size (0.21 eV without RPBE)"}, "clean": {"rev-vdW-DF2": 0.75, "r²SCAN+rVV10": 0.88, "optB88-vdW": 0.78, "RPBE": 1.16}}, "top_above_the_free_molecule_eV": {"covered": {"rev-vdW-DF2": -0.21, "r²SCAN+rVV10": 0.06, "optB88-vdW": -0.61, "RPBE": 1.64, "range": "2.25 eV, 357% of their mean size (0.67 eV without RPBE)", "signs": "differ"}, "clean": {"rev-vdW-DF2": -0.28, "r²SCAN+rVV10": -0.15, "optB88-vdW": -0.36, "RPBE": 1.34}}, "rise_of_the_top_from_the_clean_face_eV": {"rev-vdW-DF2": 0.07, "r²SCAN+rVV10": 0.21, "optB88-vdW": -0.25, "RPBE": 0.3, "range": "0.55 eV, 265% of their mean size (0.46 eV without RPBE)", "signs": "differ"}, "rates": {"about": "By transition-state theory, at kT/h over the highest in free energy of the top and the two sides, with no tunnelling, diffusion or count of equivalent paths. Where two fragments meet, a constant is per site, and is to be multiplied by both coverages. The adsorbate's atoms vibrate harmonically on a rigid slab, with imaginary modes and those under 50 cm⁻¹ raised to that, which understates the entropy of what is loosely bound. They leave out the layer's own vibrations and the entropy of its arrangements. The products apart have no energy here, so no rise to them is counted.", "°C": [200, 300, 400], "forward": {"rev-vdW-DF2_zero_point_change_to_the_top_eV": -0.05, "rev-vdW-DF2_prefactor_over_the_top_at_300_°C_per_s": "7.7e+12", "log10_rate_constant_per_s": {"rev-vdW-DF2": [2.9, 4.6, 5.9], "r²SCAN+rVV10": [5.0, 6.5, 7.4], "optB88-vdW": [4.4, 5.9, 7.0], "RPBE": [-1.1, 1.4, 3.1], "range": [6.1, 5.1, 4.3], "range_without_RPBE": [2.1, 1.9, 1.5]}}, "from_the_gas": {"about": "Of an ideal gas that is trapped at every collision, and then either leaves or takes this step, on 15 sites a nm². It assumes a free way to where the path begins, which may be a ready hole in the layer, so the real chance may be orders of magnitude lower.", "collisions_per_site_and_s_at_10_Pa": [5200.0, 4700.0, 4300.0], "log10_chance_per_collision_if_the_way_in_is_free": {"rev-vdW-DF2": [-4.6, -4.9, -5.1], "r²SCAN+rVV10": [-7.4, -7.2, -7.0], "optB88-vdW": [-0.5, -1.4, -2.0], "RPBE": [-24.3, -21.2, -18.9], "range": [23.8, 19.8, 16.9], "range_without_RPBE": [6.9, 5.8, 5.0]}}}, "in_rev-vdW-DF2": {"apart": {"Ni(EtCp)2*": "C to 1 Ni (×2)"}, "along_the_path": {"before": {"eV_against_the_top_on_the_structures_mesh": -0.99, "parting_Ni1–C32_Å": 2.15, "bonded": "it lies clear of the slab"}, "top": {"eV_against_the_top_on_the_structures_mesh": 0.0, "parting_Ni1–C32_Å": 2.1, "bonded": "no bond to the slab"}, "after": {"eV_against_the_top_on_the_structures_mesh": -0.36, "parting_Ni1–C32_Å": 2.11, "bonded": "Ni to 1 Ni; C to 1 Ni; C to 1 Al"}}, "at_the_top": {"bonds_to_the_slab_Å": "none, and the nearest contact is 1.94 Å", "own_bonds_Å": {"C2–C6": 1.53, "C6–C9": 1.49, "C9–C10": 1.42, "C10–C12": 1.42, "Ni1–C14": 2.08, "C12–C14": 1.43, "Ni1–C16": 2.06, "C9–C16": 1.43, "C14–C16": 1.45, "C18–C22": 1.53, "Ni1–C25": 2.18, "C22–C25": 1.5, "Ni1–C26": 2.2, "C25–C26": 1.43, "Ni1–C28": 2.17, "C26–C28": 1.43, "Ni1–C30": 2.11, "C28–C30": 1.42, "Ni1–C32": 2.1, "C25–C32": 1.43, "C30–C32": 1.43}, "bader_charge_e": -0.15, "bader_charges_e": {"Ni1": 0.59, "C2": 0.03, "C6": 0.05, "C9": -0.04, "C10": -0.14, "C12": -0.11, "C14": -0.14, "C16": -0.14, "C18": 0.03, "C22": 0.07, "C25": -0.08, "C26": -0.1, "C28": -0.09, "C30": -0.12, "C32": -0.14}, "work_function_eV": {"the_layer_alone": 4.25, "with_it": 4.04}, "moment_of_the_cell_μB": 1.67, "wavenumbers_cm-1": "34i 44 49 60 62 69 78 81 88 102 108 133 151 155 193 213 223 227 242 297 334 339 364 405 415 557 575 587 594 641 660 724 738 750 758 760 770 797 802 811 821 837 863 893 896 959 971 978 1001 1009 1027 1032 1035 1036 1038 1047 1053 1181 1199 1200 1216 1237 1251 1290 1299 1315 1329 1331 1349 1351 1360 1376 1387 1413 1415 1429 1432 1437 1442 1451 1461 2813 2830 2896 2921 2924 2931 2954 2983 2998 3000 3000 3086 3098 3105 3117 3117 3131 3143", "to_the_nearest_spectators_Å": ["H11–H(l) 2.14", "H7–H(l) 2.39", "H31–H(l) 2.57"], "structure_Å": "Ni1 0.00 0.00 3.42; C2 4.64 -2.56 3.62; H3 5.70 -2.25 3.61; H4 4.53 -3.38 2.88; H5 4.41 -2.98 4.61; C6 3.72 -1.38 3.28; H7 3.87 -0.57 4.01; H8 4.03 -0.98 2.29; C9 2.28 -1.75 3.25; C10 1.64 -2.65 2.36; H11 2.20 -3.34 1.70; C12 0.28 -2.81 2.74; H13 -0.42 -3.53 2.32; C14 0.05 -2.02 3.91; H15 -0.79 -2.17 4.59; C16 1.31 -1.38 4.23; H17 1.58 -0.95 5.20; C18 -3.52 -0.88 3.95; H19 -3.24 -1.22 4.95; H20 -4.59 -1.10 3.80; H21 -2.95 -1.46 3.21; C22 -3.25 0.62 3.77; H23 -3.56 0.92 2.75; H24 -3.89 1.19 4.46; C25 -1.83 1.04 3.98; C26 -1.03 0.88 5.16; H27 -1.32 0.32 6.05; C28 0.23 1.52 4.95; H29 1.06 1.54 5.66; C30 0.24 2.08 3.64; H31 1.05 2.64 3.18; C32 -1.03 1.79 3.06; H33 -1.38 2.14 2.09; H(l) 1.48 -5.32 2.09; H(l) 5.54 1.04 3.43; H(l) 1.93 4.92 3.94"}}, "notes": ["Ni(EtCp)2* is bound differently on the clean face (no bond to the slab), so the two faces' values are of unlike states.", "On the clean face, the saddle's mode hardly changes the reacting Ni–C distance, so it's mainly another motion, such as a turn, a slide or an approach to the slab.", "In RPBE the reactant lies above the free molecule at this structure, so barriers and rates from that state mean little there."], "run_times": ["a search for a fragment's layers with the learned potential PET-MAD (255 atoms): 14,221 s on 16 vCPUs (Intel Xeon).", "anneals by molecular dynamics, and relaxations with a learned potential, and not DFT (151 atoms): 78 s on one shared H100.", "relaxations with a learned potential, and not DFT (151 atoms): 2 s on one shared H100.", "rev-vdW-DF2 relaxation of a slab in our DFT code, 4 runs (151 atoms): 219 to 571 s each on 16 vCPUs (AMD EPYC, Intel Xeon).", "rev-vdW-DF2 single point on a slab in our DFT code, with a search for lower electronic states, 3 runs (151 atoms): 108 to 860 s each on 16 vCPUs (AMD EPYC, Intel Xeon).", "a search for a fragment's poses with the learned potential PET-MAD (145 atoms): 639 s on 16 vCPUs (AMD EPYC).", "a search for a step's saddles with the learned potential PET-MAD, 2 runs (145 to 184 atoms): 3,318 to 7,073 s each on 16 vCPUs (AMD EPYC, Intel Xeon).", "a search for a fragment's poses among spectators with the learned potential PET-MAD (184 atoms): 1,117 s on 16 vCPUs (Intel Xeon).", "rev-vdW-DF2 search for a saddle and its ends in our DFT code, with the learned potential PET-MAD choosing the steps (184 atoms): 35,864 s on 16 vCPUs (Intel Xeon).", "r²SCAN+rVV10 single point on a slab in our DFT code, with a search for lower electronic states (151 atoms): 1,090 s on 16 vCPUs (Intel Xeon).", "optB88-vdW single point on a slab in our DFT code, with a search for lower electronic states (151 atoms): 321 s on 16 vCPUs (Intel Xeon).", "RPBE single point on a slab in our DFT code, with a search for lower electronic states (151 atoms): 81 s on 16 vCPUs (AMD EPYC).", "rev-vdW-DF2 single point on a slab in our DFT code, with a search for lower electronic states (184 atoms): 245 s on 32 vCPUs (AMD EPYC).", "r²SCAN+rVV10 single point on a slab in our DFT code, with a search for lower electronic states (184 atoms): 635 s on 32 vCPUs (AMD EPYC).", "optB88-vdW single point on a slab in our DFT code, with a search for lower electronic states (184 atoms): 280 s on 32 vCPUs (Intel Xeon).", "RPBE single point on a slab in our DFT code, with a search for lower electronic states (184 atoms): 144 s on 32 vCPUs (AMD EPYC).", "rev-vdW-DF2 force constants of an adsorbate by finite differences in our DFT code, 6 runs (184 atoms): 2,154 to 3,717 s each on 16 vCPUs (Intel Xeon)."]}